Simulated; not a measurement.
{"formula": "MgGe4V2O12", "space_group": "P1", "property": "altermagnetism and spin splitting", "method": {"name": "r²SCAN+U (U = 1 eV on V)", "program": "dft", "known_error": "Its classing of a given order agreed with a second analysis for all 137 antiferromagnets in our tests, so it is as sure as the calculated order and structure."}, "notes": ["The remaining notes are on the crystal's structure and ground state.", "In our tests on oxides, the gap in r²SCAN with a U missed measured ones by 0.5 eV on average, and was about as often too wide as too narrow.", "r²SCAN+U can choose the wrong magnetic order, or give one to a crystal that really has none.", "With a U, an order of the d orbitals can distort a crystal far more than it really does."], "values": {"is_altermagnet": false, "largest_spin_moment_within_a_sphere_μB": 1.51}, "structure": {"cell": {"a": 5.447, "b": 6.728, "c": 6.856, "alpha": 79.92, "beta": 73.41, "gamma": 72.31}, "sites": [["Mg", "1a", 0, 0, 0], ["Ge", "1a", 0.015, 0.5361, 0.8825], ["Ge", "1a", 0.5063, 0.3515, 0.0747], ["Ge", "1a", 0.5114, 0.9056, 0.6636], ["Ge", "1a", 0.9801, 0.1095, 0.4798], ["V", "1a", 0.4961, 0.8162, 0.187], ["V", "1a", 0.9892, 0.6307, 0.3668], ["O", "1a", 0.0114, 0.3475, 0.3502], ["O", "1a", 0.0859, 0.9258, 0.2951], ["O", "1a", 0.1583, 0.0299, 0.6712], ["O", "1a", 0.3501, 0.4173, 0.8725], ["O", "1a", 0.3938, 0.544, 0.2454], ["O", "1a", 0.4079, 0.8481, 0.9273], ["O", "1a", 0.583, 0.084, 0.1442], ["O", "1a", 0.6043, 0.7594, 0.451], ["O", "1a", 0.6507, 0.1177, 0.6049], ["O", "1a", 0.8545, 0.332, 0.9607], ["O", "1a", 0.9045, 0.7121, 0.0718], ["O", "1a", 0.9379, 0.6733, 0.6617]], "relaxed_in": "r²SCAN+U (U = 1 eV on V)", "starting_structure": "a calculated one from the Materials Project"}, "ground_state": {"method": "r²SCAN+U", "program": "dft", "energy_above_hull_meV_per_atom": 43, "magnetic_order": "antiferromagnetic"}, "notes_on_the_results": {"notes": ["In the calculated order, spins are opposed in all of the V1–V2 pairs at 3.10 Å and in none at 3.21 Å. An element's sites are numbered as they come in the structure. The real crystal's pattern can be another.", "It isn't an altermagnet, since a translation takes one spin's atoms to the other's, which makes the two spins' bands the same at every k-point. None of the orders that were searched is one.", "The remaining notes are on the crystal's structure and ground state.", "The crystal's relaxation began in space group C2 with 19 atoms in the primitive cell, and didn't keep that symmetry."]}}